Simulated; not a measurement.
{"step": "CH3C(O)CHC(CH2)O* → CH2C(O)CHC(CH2)O* + H*", "face": "ScSi(010)", "about": "Part of a network of reactions for the thermal atomic layer deposition of ScSi on itself. The slab was cut from the crystal at rev-vdW-DF2's lattice (a = 3.975, b = 9.870, c = 3.658 Å), and is 7.6 Å thick, with its lowest 50% of atoms held and Sc and Si outermost. In rev-vdW-DF2 it had the lowest surface energy of 26 endings of 9 low-index faces that aren't polar, each in its smallest cell, at chemical potentials midway between those of the film's equilibria with its two neighbouring solids. In rev-vdW-DF2's tests of this slab with Cl, CO and an adatom, a finer k-mesh than the energies' moved an energy of adsorption by up to 0.01 eV (0.6%), a wider cell (where the site was the same) by 0.007 eV (0.3%), and more held layers by 0.02 eV (1.1%), where the percentages are of those energies' mean size. Its low work function can bring the program's warning of density in the vacuum, but 7.5 Å more vacuum moved the energies of HN(CH₃)₂, CH₃ and Br by at most 0.001 eV (0.1% of their binding).", "method": "Plane-wave PAW DFT in our DFT code. rev-vdW-DF2 made the structures and vibrations, from starts that learned potentials proposed, and r²SCAN+rVV10, optB88-vdW and RPBE are single points on those structures. optB88-vdW is close kin to rev-vdW-DF2, so their agreement shows little, and RPBE has no dispersion, so it binds large fragments too weakly. A star marks what is adsorbed. Each fragment is alone in its cell on a clean face, where a film that grows is crowded and rough. Energies are electronic, with no zero-point energy unless they say so. The slab is Sc32Si32, with its lowest 32 atoms held, in a cell of 1.16 nm² by 25 Å, with a dipole correction. Its k-mesh is 2×2 shifted for structures and 3×3 for energies, which are extrapolated from a Gaussian smearing of 0.2 eV. Each energy had a search for lower electronic states. rev-vdW-DF2's also tested for a magnet, and the other methods have spin only where it found one. Wavenumbers are with the slab held still, so by the reduced mass the stretch of a bond to one of its atoms is too low, by up to about half where that atom is much the lighter. Reactants and products are each at their lowest found, and apart, from runs that aren't among those timed here. Atoms count as bonded within 1.22 times the sum of their covalent radii plus 0.1 Å, and hollows of different stacking aren't told apart.", "search": "The learned potential PET-MAD began 18 scans and 40 guesses with the bonds half made, and refined the lowest, which it also tried at 24 other places. Another learned potential climbed from 32 copies of the lowest tops. DFT tried 3 of the lowest paths, and a lower one may exist. Moves between sites and conformers are taken to be faster than the step. One calculator jumped between all these structures, which is the likely cause of any warning on its trajectory's energy.", "known_errors": ["Against 15 barriers of small molecules on Ru, Rh, Ir and NiAl, derived from measurements (three are those of functionals that match molecular beams, one of them RPBE), the mean absolute error was 0.41 eV (46% of the mean size) in rev-vdW-DF2, 0.50 (55%) in r²SCAN+rVV10, 0.35 (39%) in optB88-vdW and 0.16 (18%) in RPBE. On average rev-vdW-DF2 put the 7 from the gas 0.56 eV (77%) too low, the 5 splittings on the surface 0.29 eV (31%) too low and the 3 recombinations 0.28 eV (22%) too high. In rev-vdW-DF2, 29 differences between them of over 0.2 eV (0.87 on average) were 58% off, and 86% had the right sign. So rev-vdW-DF2 missed our pass mark (0.2 eV and 25%, with differences under 50% off and 85% right in sign). RPBE met it. Trends between faces are barely tested. No measured case had a halogen, a precursor or a large ligand, or was on Mo or a silicide.", "A random 162 steps were searched again on PET-MAD alone, about three times as hard and from another seed. In rev-vdW-DF2 its top was over 0.1 eV lower (about 14% of a typical barrier) in 24, and that much higher in 11. Only 10 of the lower ones were converged saddles that lead to the products, and those were at most 0.5 eV lower.", "As a test of the program alone, VASP made r²SCAN+rVV10 single points on the same structures for 1099 steps of smaller fragments without spin. Its barriers differed from our DFT code's by a mean 0.004 eV (0.6% of their mean size), and by at most 0.03."], "outcome": "The top is a saddle that was converged on DFT's forces, with a negative curvature along its mode. DFT relaxations from its two sides gave the structures before and after it. Those could stop at 0.05 eV/Å, so either may be a shelf and no true minimum.", "top_above_the_reactants_eV": {"rev-vdW-DF2": 0.77, "r²SCAN+rVV10": 0.84, "optB88-vdW": 0.8, "RPBE": 1.03, "range": "0.26 eV, 30% of their mean size (0.07 eV without RPBE)"}, "reaction_energy_eV": {"rev-vdW-DF2": -0.09, "r²SCAN+rVV10": -0.08, "optB88-vdW": -0.13, "RPBE": 0.09, "range": "0.22 eV, of values near zero (0.05 eV without RPBE)", "signs": "differ, but only by RPBE's"}, "rates": {"about": "By transition-state theory, at kT/h over the highest in free energy of the top and the two sides, with no tunnelling, diffusion or count of equivalent paths. Where two fragments meet, a constant is per site, and is to be multiplied by both coverages. The adsorbate's atoms vibrate harmonically on a rigid slab, with imaginary modes and those under 50 cm⁻¹ raised to that, which understates the entropy of what is loosely bound.", "°C": [200, 300, 400], "forward": {"rev-vdW-DF2_zero_point_change_to_the_top_eV": -0.19, "rev-vdW-DF2_prefactor_over_the_top_at_300_°C_per_s": "1.4e+12", "log10_rate_constant_per_s": {"rev-vdW-DF2": [5.9, 7.0, 7.8], "r²SCAN+rVV10": [5.1, 6.4, 7.3], "optB88-vdW": [5.6, 6.8, 7.6], "RPBE": [3.2, 4.8, 5.9], "range": [2.7, 2.2, 1.9], "range_without_RPBE": [0.8, 0.6, 0.5]}}, "backward": {"rev-vdW-DF2_zero_point_change_to_the_top_eV": -0.03, "rev-vdW-DF2_prefactor_over_the_top_at_300_°C_per_s": "7.8e+12", "log10_rate_constant_per_s": {"rev-vdW-DF2": [4.1, 5.6, 6.8], "r²SCAN+rVV10": [3.3, 5.0, 6.2], "optB88-vdW": [3.3, 5.0, 6.2], "RPBE": [3.2, 4.9, 6.2], "range": [0.9, 0.7, 0.6], "range_without_RPBE": [0.8, 0.6, 0.6]}}}, "in_rev-vdW-DF2": {"apart": {"CH3C(O)CHC(CH2)O*": "C to 1 Sc; O to 1 Sc (×2)", "CH2C(O)CHC(CH2)O*": "C to 1 Sc (×4); O to 1 Sc (×2)", "H*": "H to 2 Sc"}, "along_the_path": {"before": {"eV_against_the_top_on_the_structures_mesh": -0.76, "parting_C9–H11_Å": 1.1, "bonded": "C to 1 Sc; O to 1 Sc (×2)"}, "top": {"eV_against_the_top_on_the_structures_mesh": 0.0, "parting_C9–H11_Å": 1.7, "bonded": "C to 1 Sc (×5); O to 1 Sc (×2); H to 1 Sc"}, "after": {"eV_against_the_top_on_the_structures_mesh": -0.21, "parting_C9–H11_Å": 2.41, "bonded": "C to 1 Sc (×5); O to 1 Sc (×2); H to 2 Sc"}}, "at_the_top": {"bonds_to_the_slab_Å": {"C1–Sc(s)": [2.44], "C4–Sc(s)": [2.75], "O5–Sc(s)": [2.0], "C6–Sc(s)": [2.65], "C8–Sc(s)": [2.54], "C9–Sc(s)": [2.5], "H11–Sc(s)": [1.97], "O13–Sc(s)": [2.0]}, "own_bonds_Å": {"C1–C4": 1.41, "C4–O5": 1.33, "C4–C6": 1.45, "C6–C8": 1.42, "C8–C9": 1.44, "C8–O13": 1.33}, "bader_charge_e": -2.08, "bader_charges_e": {"C1": -0.32, "C4": 0.62, "O5": -1.18, "C6": -0.19, "C8": 0.57, "C9": -0.18, "O13": -1.19}, "work_function_eV": {"clean": 2.93, "with_it": 3.67}, "d_band_centre_of_the_bonded_atoms_when_clean_eV": 1.38, "largest_move_of_a_slab_atom_Å": 0.33, "wavenumbers_cm-1": "924i 93 99 129 208 222 243 261 322 354 372 403 435 520 579 628 652 675 698 753 791 882 931 982 999 1029 1172 1268 1290 1306 1342 1400 1433 1440 2966 3006 3028 3086 3095", "structure_Å": "C1 0.00 0.00 2.39; H2 1.03 0.03 2.76; H3 -0.68 0.79 2.74; C4 -0.62 -1.27 2.29; O5 -1.94 -1.32 2.11; C6 0.02 -2.57 2.33; H7 -0.69 -3.37 2.60; C8 1.40 -2.90 2.38; C9 1.77 -4.28 2.54; H10 1.04 -4.92 3.05; H11 2.16 -5.12 1.12; H12 2.81 -4.45 2.83; O13 2.34 -2.01 2.06; Sc(s) 0.10 1.07 0.19; Sc(s) -2.37 -1.51 0.17; Sc(s) 0.65 -4.15 0.31; Sc(s) 2.99 -1.55 0.23"}}, "run_times": ["a search for a fragment's poses with the learned potential PET-MAD (77 atoms): 841 s on 16 vCPUs (AMD EPYC).", "a search for a step's saddles with the learned potential PET-MAD (77 atoms): 380 s on 16 vCPUs (Intel Xeon).", "rev-vdW-DF2 search for a saddle and its ends in our DFT code, with the learned potential PET-MAD choosing the steps (77 atoms): 712 s on 16 vCPUs (AMD EPYC).", "rev-vdW-DF2 relaxation of a slab in our DFT code (64 atoms): 66 s on 16 vCPUs (Intel Xeon).", "rev-vdW-DF2 single point on a slab in our DFT code, with a search for lower electronic states, 3 runs (64 to 77 atoms): 26 to 623 s each on 16 vCPUs (AMD EPYC, Intel Xeon).", "r²SCAN+rVV10 single point on a slab in our DFT code, with a search for lower electronic states, 2 runs (64 to 77 atoms): 99 to 236 s each on 16 vCPUs (AMD EPYC, Intel Xeon).", "optB88-vdW single point on a slab in our DFT code, with a search for lower electronic states, 2 runs (64 to 77 atoms): 34 to 49 s each on 16 vCPUs (AMD EPYC, Intel Xeon).", "RPBE single point on a slab in our DFT code, with a search for lower electronic states, 2 runs (64 to 77 atoms): 35 to 48 s each on 16 vCPUs (AMD EPYC, Intel Xeon).", "searches for saddles and their ends with a learned potential, and not DFT (77 atoms): 14 s on one shared H100.", "rev-vdW-DF2 force constants of an adsorbate by finite differences in our DFT code, 3 runs (77 atoms): 406 to 625 s each on 16 vCPUs (AMD EPYC, Intel Xeon)."]}